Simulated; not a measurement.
{"formula": "HoCoO3", "space_group": "Pnma", "property": "formation and cohesive energy", "units": {"formation energy": "eV per atom"}, "notes": ["The measured volume is a single paper's, mostly at room temperature, and other papers' can differ from it by 1 or 2%.", "These energies are for 0 K, without zero-point motion, and without spin–orbit coupling unless their method names it.", "The starting structure is a measured one from the Crystallography Open Database, with 20 atoms in the primitive cell.", "Our PAW files hold the 4f electrons of Ho in the core, as those of a trivalent ion, so its 4f moments and levels are left out unless a method treats that shell by name.", "The ground states with a U are in r²SCAN+U (U = 2.3 eV on Co) and PBE+U (U = 3.32 eV on Co).", "A method without structure_from relaxed the crystal itself. Its time sums all of its runs on this crystal, with any search of magnetic orders. A method with structure_from starts from that ground state, whose runs its time leaves out, and so does one with relaxed_again_from, which then relaxes the crystal by its own method. Runs on elements and free atoms, which many crystals share, are mostly left out too. Machines differ, so like runs' times can differ severalfold. K-points are counted before symmetry."], "calculated": {"the local density approximation": [{"method": "LDA", "program": "our DFT code", "notes": ["Its PAW files were made for PBE, and in tests two programs' LDA formation energies typically differed by 0.01 eV per atom, and by 0.02 in oxides."], "values": {"formation energy": -2.706}, "volume_above_measured_percent": -6.2, "vCPU_hours": 0.91, "longest_run": "Our DFT code, LDA single point (20 atoms, 96 k-points, spin-polarised, light settings): 3.0 min on 4 vCPUs (AMD EPYC)"}], "GGAs": [{"method": "BLYP", "program": "our DFT code", "values": {"formation energy": -2.418}, "volume_above_measured_percent": 4.9, "vCPU_hours": 5.1, "longest_run": "Our DFT code, BLYP relaxation (20 atoms, 160 k-points, spin-polarised, 9 steps): 7.2 min on 16 vCPUs (Intel Xeon)"}, {"method": "PBE", "program": "VASP 6.6.1", "values": {"formation energy": -2.3}, "volume_above_measured_percent": 1.2}, {"method": "PBE", "program": "our DFT code", "values": {"formation energy": -2.302}, "volume_above_measured_percent": 1.0, "vCPU_hours": 4.7, "longest_run": "Our DFT code, PBE single point (20 atoms, 72 k-points, spin-polarised, light settings): 4.4 min on 4 vCPUs (Intel Xeon)"}, {"method": "PBEsol", "program": "our DFT code", "values": {"formation energy": -2.42}, "volume_above_measured_percent": -3.2, "vCPU_hours": 4.3, "longest_run": "Our DFT code, PBEsol single point (40 atoms, 48 k-points, spin-polarised, light settings): 3.8 min on 16 vCPUs (Intel Xeon)"}, {"method": "PBEsol", "program": "VASP 6.6.1", "values": {"formation energy": -2.423}, "volume_above_measured_percent": -3.0}, {"method": "revPBE", "program": "our DFT code", "values": {"formation energy": -2.13}, "volume_above_measured_percent": 3.1, "vCPU_hours": 6.0, "longest_run": "Our DFT code, revPBE relaxation (20 atoms, 160 k-points, spin-polarised, 9 steps): 6.2 min on 16 vCPUs (AMD EPYC)"}, {"method": "RPBE", "program": "our DFT code", "values": {"formation energy": -2.11}, "volume_above_measured_percent": 3.9, "vCPU_hours": 22, "longest_run": "Our DFT code, RPBE relaxation (40 atoms, 96 k-points, spin-polarised, 9 steps): 29 min on 32 vCPUs (Intel Xeon)"}], "GGAs with dispersion forces": [{"method": "BEEF-vdW", "program": "VASP 6.6.1", "values": {"formation energy": -2.315}, "volume_above_measured_percent": 2.8}, {"method": "optB86b-vdW", "program": "VASP 6.6.1", "values": {"formation energy": -2.54}, "volume_above_measured_percent": -1.0}, {"method": "optB88-vdW", "program": "VASP 6.6.1", "values": {"formation energy": -2.623}, "volume_above_measured_percent": 0.3}, {"method": "PBE+D3", "program": "our DFT code", "values": {"formation energy": -2.387}, "volume_above_measured_percent": -0.8, "vCPU_hours": 3.6, "longest_run": "Our DFT code, PBE+D3 single point (40 atoms, 48 k-points, spin-polarised, light settings): 4.2 min on 16 vCPUs (AMD EPYC)"}, {"method": "rev-vdW-DF2", "program": "VASP 6.6.1", "values": {"formation energy": -2.523}, "volume_above_measured_percent": -0.9}, {"method": "revPBE+D3", "program": "our DFT code", "values": {"formation energy": -2.297}, "volume_above_measured_percent": -0.6, "vCPU_hours": 4.1, "longest_run": "Our DFT code, revPBE+D3 single point (40 atoms, 48 k-points, spin-polarised, light settings): 5.5 min on 16 vCPUs (AMD EPYC)"}, {"method": "rVV10", "program": "VASP 6.6.1", "values": {"formation energy": -2.532}, "volume_above_measured_percent": 3.1}, {"method": "vdW-DF-cx", "program": "VASP 6.6.1", "values": {"formation energy": -2.492}, "volume_above_measured_percent": -2.3}, {"method": "vdW-DF2", "program": "VASP 6.6.1", "values": {"formation energy": -2.637}, "volume_above_measured_percent": 7.9}, {"method": "vdW-DF3-opt2", "program": "VASP 6.6.1", "values": {"formation energy": -2.563}, "volume_above_measured_percent": -1.3}], "meta-GGAs": [{"method": "LAK", "program": "VASP 6.6.1", "values": {"formation energy": -2.666}, "volume_above_measured_percent": 1.9}, {"method": "MS2", "program": "VASP 6.6.1", "values": {"formation energy": -2.609}, "volume_above_measured_percent": -2.1, "notes_on_the_results": {"notes": ["Its formation energy is from hcp Ho (space group P6_3/mmc), ferromagnetic fcc Co (space group Fm-3m, not its usual form) and O₂ molecules."]}}, {"method": "revTPSS", "program": "VASP 6.6.1", "notes": ["In our tests this functional took one or more elements, which it isn't run on, to energies that seem too low by over 0.1 eV per atom. A compound could do the same."], "values": {"formation energy": -2.394}, "volume_above_measured_percent": -1.3}, {"method": "r²SCAN", "program": "our DFT code", "values": {}, "volume_above_measured_percent": -1.8, "vCPU_hours": 1.7, "longest_run": "Our DFT code, r²SCAN relaxation (20 atoms, 200 k-points, spin-polarised, 5 steps): 86 s on 16 vCPUs (AMD EPYC)", "notes_on_the_results": {"notes": ["Its formation energy is from hcp Ho (space group P6_3/mmc; taken without spin, though weak 5d moments would lower it by about 20 meV per atom), ferromagnetic fcc Co (space group Fm-3m, lower in r²SCAN than its usual form) and O₂ molecules."]}}, {"method": "r²SCAN", "program": "VASP 6.6.1", "values": {}, "volume_above_measured_percent": -1.5, "notes_on_the_results": {"notes": ["Its formation energy is from hcp Ho (space group P6_3/mmc; taken without spin, though weak 5d moments would lower it by about 20 meV per atom), ferromagnetic fcc Co (space group Fm-3m, lower in r²SCAN than its usual form) and O₂ molecules."]}}, {"method": "r²SCAN+D3", "program": "our DFT code", "values": {"formation energy": -2.699}, "volume_above_measured_percent": -2.7, "vCPU_hours": 1.4, "longest_run": "Our DFT code, r²SCAN+D3 single point (40 atoms, 48 k-points, spin-polarised, light settings): 62 s on 16 vCPUs (AMD EPYC)"}, {"method": "r²SCAN+D4", "program": "our DFT code", "values": {"formation energy": -2.707}, "volume_above_measured_percent": -2.5, "vCPU_hours": 1.7, "longest_run": "Our DFT code, r²SCAN+D4 relaxation (20 atoms, 200 k-points, spin-polarised, 5 steps): 88 s on 16 vCPUs (AMD EPYC)"}, {"method": "r²SCAN+rVV10", "program": "our DFT code", "values": {}, "volume_above_measured_percent": -2.7, "vCPU_hours": 1.8, "longest_run": "Our DFT code, r²SCAN+rVV10 single point (40 atoms, 48 k-points, spin-polarised, light settings): 73 s on 16 vCPUs (Intel Xeon)", "notes_on_the_results": {"notes": ["Its formation energy is from hcp Ho (space group P6_3/mmc; taken without spin, though weak 5d moments would lower it by about 20 meV per atom), ferromagnetic fcc Co (space group Fm-3m, lower in r²SCAN+rVV10 than its usual form) and O₂ molecules."]}}], "functionals with a Hubbard U": [{"method": "PBE+U", "program": "our DFT code", "is_fitted_to_such_measurements": true, "notes": ["The reference energies of O₂, F₂, Cl₂ and each metal with a U, and most values of U, were fitted to measured formation enthalpies, which may have included this crystal's."], "values": {"formation energy": -2.552}, "volume_above_measured_percent": 1.4, "vCPU_hours": 14, "longest_run": "Our DFT code, PBE+U relaxation (20 atoms, 180 k-points, spin-polarised, 18 steps): 30 min on 16 vCPUs (Intel Xeon)"}, {"method": "r²SCAN+U", "program": "our DFT code", "is_fitted_to_such_measurements": true, "notes": ["The reference energies of O₂, F₂, Cl₂ and each metal with a U, and most values of U, were fitted to measured formation enthalpies, which may have included this crystal's."], "values": {}, "volume_above_measured_percent": -1.5, "vCPU_hours": 2.5, "longest_run": "Our DFT code, r²SCAN+U search for the lowest filling of the orbitals (20 atoms, 18 k-points, spin-polarised, light settings): 11 min on 4 vCPUs (AMD EPYC)"}], "hybrid functionals": [{"method": "B3LYP", "program": "our DFT code", "values": {"formation energy": -2.661}, "volume_above_measured_percent": 1.1, "vCPU_hours": 14, "longest_run": "Our DFT code, B3LYP single point (20 atoms, 36 k-points, spin-polarised): 9.4 min on 16 vCPUs (Intel Xeon)"}, {"method": "HSE06", "program": "our DFT code", "values": {"formation energy": -2.53}, "volume_above_measured_percent": -2.4, "vCPU_hours": 12, "longest_run": "Our DFT code, HSE06 single point (20 atoms, 36 k-points, spin-polarised): 9.9 min on 16 vCPUs (AMD EPYC)"}, {"method": "HSE06+D3", "program": "our DFT code", "values": {"formation energy": -2.627}, "volume_above_measured_percent": -4.5, "vCPU_hours": 16, "longest_run": "Our DFT code, HSE06+D3 single point (20 atoms, 36 k-points, spin-polarised): 13 min on 16 vCPUs (AMD EPYC)"}, {"method": "HSEsol", "program": "our DFT code", "values": {"formation energy": -2.648}, "volume_above_measured_percent": -5.1, "vCPU_hours": 18, "longest_run": "Our DFT code, HSEsol single point (20 atoms, 36 k-points, spin-polarised): 24 min on 16 vCPUs (AMD EPYC)"}, {"method": "PBE0", "program": "our DFT code", "values": {}, "volume_above_measured_percent": -2.4, "vCPU_hours": 14, "longest_run": "Our DFT code, PBE0 single point (20 atoms, 36 k-points, spin-polarised): 11 min on 16 vCPUs (AMD EPYC)"}, {"method": "r²SCAN0", "program": "our DFT code", "values": {"formation energy": -2.77}, "volume_above_measured_percent": -3.7, "vCPU_hours": 47, "longest_run": "Our DFT code, r²SCAN0 relaxation (20 atoms, 36 k-points, spin-polarised, 15 steps): 74 min on 16 vCPUs (Intel Xeon)", "notes_on_the_results": {"notes": ["Its formation energy is from hcp Ho (space group P6_3/mmc, with weak ferromagnetic 5d moments in r²SCAN0), hcp Co (space group P6_3/mmc, antiferromagnetic in the lowest state that our search found in r²SCAN0, unlike the real metal) and O₂ molecules."]}}, {"method": "r²SCANh", "program": "our DFT code", "values": {"formation energy": -2.702}, "volume_above_measured_percent": -2.7, "vCPU_hours": 15, "longest_run": "Our DFT code, r²SCANh single point (20 atoms, 36 k-points, spin-polarised): 13 min on 16 vCPUs (AMD EPYC)"}]}, "without_a_value": [{"methods": ["AM05 in VASP"], "why": "It ran, and gave no value of this that we count. Its report says: Elemental O couldn't be calculated in AM05, so there is no formation energy."}, {"methods": ["r²SCAN in ABINIT"], "why": "Our set-up doesn't run it."}, {"methods": ["SCAN in VASP"], "why": "Our set-up doesn't run it."}, {"methods": ["r²SCAN-L in VASP"], "why": "Our set-up doesn't run it."}, {"methods": ["OFR2 in VASP"], "why": "Our set-up doesn't run it."}], "notes_on_the_results": {"notes_on_several_methods": [{"methods": ["r²SCAN", "r²SCAN+rVV10", "r²SCAN+U"]}]}}